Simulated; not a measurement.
{"series": "The ions of ScCl₃₋ₙ(SMe)ₙ, in the gas", "what_changes": "the number of Cl ligands that SMe replaces, n", "about": "These values are gathered from the members' own records, and the series may have further members that aren't given here. A pair of members is compared in the methods that have both. The methods disagree on it if two put it in opposite orders, each by more than any stated margin, and it's otherwise too close to tell if one is within that margin. Signs are counted likewise. A percentage is null where the mean size is within the margin. Agreement between methods doesn't show that they're right.", "quantities": [{"quantity": "the vertical ionisation energy, in eV", "methods_and_checks": ["Single points in PySCF, in a triple-zeta basis with diffuse functions (quadruple zeta for CCSD(T)), on ωB97X-D3(BJ) structures, with a shared spin–orbit shift and, unless the value is vertical, zero-point energy. A member may never have been made. The check that follows covers only the members that are marked as within it. On 24 measured vertical ionisation energies of transition metals' compounds (d⁰ and d¹⁰ halides and oxides, metallocenes and two carbonyls), ωB97M-V is off by a mean of 0.22 eV (2.3%), which passes the limit of 5% that was set beforehand, as do its trends."], "members": [{"member": "ScCl3", "ωB97M-V": 11.67, "PBE0-D3(BJ)": 11.17, "r²SCAN-D4": 10.9, "B2GP-PLYP-D3(BJ)": 11.5, "CCSD(T)": 11.76}, {"member": "ScCl2(SMe)", "ωB97M-V": 9.52, "PBE0-D3(BJ)": 9.44, "r²SCAN-D4": 9.42, "B2GP-PLYP-D3(BJ)": 9.5, "CCSD(T)": 9.6}, {"member": "Sc(SMe)3", "note": "Sc(SMe)3 has 1 further Sc–H contact at a bonding distance (2.21 Å).", "ωB97M-V": 8.86, "PBE0-D3(BJ)": 8.47, "r²SCAN-D4": 8.2, "B2GP-PLYP-D3(BJ)": 8.81, "CCSD(T)": 8.93}], "agreement": {"margin": 0.05, "all methods": {"on_each_member's_sign": {"agree": 3, "disagree": 0}, "on_each_pair's_order": {"agree": 3, "disagree": 0}}, "PBE0-D3(BJ) against ωB97M-V": {"on_each_member's_sign": {"agree": 3, "disagree": 0}, "on_each_pair's_order": {"agree": 3, "disagree": 0}, "mean_difference": -0.323, "mean_absolute_difference_as_percent_of_the_mean_size": 3.2, "mean_absolute_difference_in_changes_between_members_as_percent_of_their_mean_size": 14.9}, "r²SCAN-D4 against ωB97M-V": {"on_each_member's_sign": {"agree": 3, "disagree": 0}, "on_each_pair's_order": {"agree": 3, "disagree": 0}, "mean_difference": -0.51, "mean_absolute_difference_as_percent_of_the_mean_size": 5.1, "mean_absolute_difference_in_changes_between_members_as_percent_of_their_mean_size": 23.8}, "B2GP-PLYP-D3(BJ) against ωB97M-V": {"on_each_member's_sign": {"agree": 3, "disagree": 0}, "on_each_pair's_order": {"agree": 3, "disagree": 0}, "mean_difference": -0.08, "mean_absolute_difference_as_percent_of_the_mean_size": 0.8, "mean_absolute_difference_in_changes_between_members_as_percent_of_their_mean_size": 5.3}, "CCSD(T) against ωB97M-V": {"on_each_member's_sign": {"agree": 3, "disagree": 0}, "on_each_pair's_order": {"agree": 3, "disagree": 0}, "mean_difference": 0.08, "mean_absolute_difference_as_percent_of_the_mean_size": 0.8, "mean_absolute_difference_in_changes_between_members_as_percent_of_their_mean_size": 0.7}}}, {"quantity": "the adiabatic ionisation energy, in eV", "methods_and_checks": ["Single points in PySCF, in a triple-zeta basis with diffuse functions (quadruple zeta for CCSD(T)), on ωB97X-D3(BJ) structures, with a shared spin–orbit shift and, unless the value is vertical, zero-point energy. A member may never have been made. Each ion has the lowest form that any start reached. Other isomers weren't searched for, and may lie lower. The check that follows covers only the members that are marked as within it. On 23 measured adiabatic ionisation energies of transition metals' compounds (small oxides, carbonyls, Cp compounds and three monofluorides), ωB97M-V is off by a mean of 0.22 eV (2.9%), which passes the limit of 5% that was set beforehand, as do its trends."], "members": [{"member": "ScCl3", "ωB97M-V": 10.93, "PBE0-D3(BJ)": 10.73, "r²SCAN-D4": 10.65, "B2GP-PLYP-D3(BJ)": 10.95, "CCSD(T)": 11.06}, {"member": "ScCl2(SMe)", "ωB97M-V": 8.91, "PBE0-D3(BJ)": 8.81, "r²SCAN-D4": 8.77, "B2GP-PLYP-D3(BJ)": 8.91, "CCSD(T)": 8.99}, {"member": "Sc(SMe)3", "note": "Sc(SMe)3 has 1 further Sc–H contact at a bonding distance (2.21 Å). Sc(SMe)3⁺ has 1 new Sc–H contact at a bonding distance (2.29 Å). So this value isn't comparable with an intact ion's.", "ωB97M-V": 8.09, "PBE0-D3(BJ)": 7.88, "r²SCAN-D4": 7.81, "B2GP-PLYP-D3(BJ)": 8.02, "CCSD(T)": 8.18}], "agreement": {"margin": 0.05, "all methods": {"on_each_member's_sign": {"agree": 3, "disagree": 0}, "on_each_pair's_order": {"agree": 3, "disagree": 0}}, "PBE0-D3(BJ) against ωB97M-V": {"on_each_member's_sign": {"agree": 3, "disagree": 0}, "on_each_pair's_order": {"agree": 3, "disagree": 0}, "mean_difference": -0.17, "mean_absolute_difference_as_percent_of_the_mean_size": 1.8, "mean_absolute_difference_in_changes_between_members_as_percent_of_their_mean_size": 3.9}, "r²SCAN-D4 against ωB97M-V": {"on_each_member's_sign": {"agree": 3, "disagree": 0}, "on_each_pair's_order": {"agree": 3, "disagree": 0}, "mean_difference": -0.233, "mean_absolute_difference_as_percent_of_the_mean_size": 2.5, "mean_absolute_difference_in_changes_between_members_as_percent_of_their_mean_size": 4.9}, "B2GP-PLYP-D3(BJ) against ωB97M-V": {"on_each_member's_sign": {"agree": 3, "disagree": 0}, "on_each_pair's_order": {"agree": 3, "disagree": 0}, "mean_difference": -0.0167, "mean_absolute_difference_as_percent_of_the_mean_size": 0.3, "mean_absolute_difference_in_changes_between_members_as_percent_of_their_mean_size": 3.2}, "CCSD(T) against ωB97M-V": {"on_each_member's_sign": {"agree": 3, "disagree": 0}, "on_each_pair's_order": {"agree": 3, "disagree": 0}, "mean_difference": 0.1, "mean_absolute_difference_as_percent_of_the_mean_size": 1.1, "mean_absolute_difference_in_changes_between_members_as_percent_of_their_mean_size": 1.8}}}, {"quantity": "the adiabatic electron affinity, in eV", "methods_and_checks": ["Single points in PySCF, in a triple-zeta basis with diffuse functions (quadruple zeta for CCSD(T)), on ωB97X-D3(BJ) structures, with a shared spin–orbit shift and, unless the value is vertical, zero-point energy. A member may never have been made. Each ion has the lowest form that any start reached. Other isomers weren't searched for, and may lie lower. The check that follows covers only the members that are marked as within it. On 36 measured adiabatic electron affinities of transition metals' compounds (mostly oxides and carbonyls, with only two halides), ωB97M-V is off by a mean of 0.20 eV (9.8%), which passes the limit of 12% that was set beforehand, as do its trends."], "members": [{"member": "ScCl3", "ωB97M-V": 1.92, "PBE0-D3(BJ)": 1.86, "r²SCAN-D4": 1.83, "B2GP-PLYP-D3(BJ)": 1.79, "CCSD(T)": 1.75}, {"member": "ScCl2(SMe)", "ωB97M-V": 1.65, "PBE0-D3(BJ)": 1.57, "r²SCAN-D4": 1.54, "B2GP-PLYP-D3(BJ)": 1.49, "CCSD(T)": 1.49}, {"member": "Sc(SMe)3", "note": "Sc(SMe)3 has 1 further Sc–H contact at a bonding distance (2.21 Å).", "ωB97M-V": 1.23, "PBE0-D3(BJ)": 1.14, "r²SCAN-D4": 1.12, "B2GP-PLYP-D3(BJ)": 1.04, "CCSD(T)": 1.06}], "agreement": {"margin": 0.05, "all methods": {"on_each_member's_sign": {"agree": 3, "disagree": 0}, "on_each_pair's_order": {"agree": 3, "disagree": 0}}, "PBE0-D3(BJ) against ωB97M-V": {"on_each_member's_sign": {"agree": 3, "disagree": 0}, "on_each_pair's_order": {"agree": 3, "disagree": 0}, "mean_difference": -0.0767, "mean_absolute_difference_as_percent_of_the_mean_size": 4.8, "mean_absolute_difference_in_changes_between_members_as_percent_of_their_mean_size": 4.3}, "r²SCAN-D4 against ωB97M-V": {"on_each_member's_sign": {"agree": 3, "disagree": 0}, "on_each_pair's_order": {"agree": 3, "disagree": 0}, "mean_difference": -0.103, "mean_absolute_difference_as_percent_of_the_mean_size": 6.5, "mean_absolute_difference_in_changes_between_members_as_percent_of_their_mean_size": 2.9}, "B2GP-PLYP-D3(BJ) against ωB97M-V": {"on_each_member's_sign": {"agree": 3, "disagree": 0}, "on_each_pair's_order": {"agree": 3, "disagree": 0}, "mean_difference": -0.16, "mean_absolute_difference_as_percent_of_the_mean_size": 10.0, "mean_absolute_difference_in_changes_between_members_as_percent_of_their_mean_size": 8.7}, "CCSD(T) against ωB97M-V": {"on_each_member's_sign": {"agree": 3, "disagree": 0}, "on_each_pair's_order": {"agree": 3, "disagree": 0}, "mean_difference": -0.167, "mean_absolute_difference_as_percent_of_the_mean_size": 10.4, "mean_absolute_difference_in_changes_between_members_as_percent_of_their_mean_size": 1.4}}}, {"quantity": "the peak of the total cross section for ionisation by electrons, in Å²", "methods_and_checks": ["The binary-encounter-Bethe (BEB) model, on PySCF's Hartree–Fock orbitals with its threshold moved to DFT's ionisation energy, or on G₀W₀'s levels from ωB97X-D3(BJ). Both have core potentials beyond Ne. On 1 measured peak cross section of a transition metal's compound, BEB on Hartree–Fock's levels is off by 0.30 Å² (2.0%), but that is too few to judge."], "members": [{"member": "ScCl3", "BEB on Hartree–Fock's levels": 12.2, "BEB on G₀W₀'s levels": 13.6}, {"member": "ScCl2(SMe)", "BEB on Hartree–Fock's levels": 15.8, "BEB on G₀W₀'s levels": 17.6}, {"member": "Sc(SMe)3", "note": "Sc(SMe)3 has 1 further Sc–H contact at a bonding distance (2.21 Å).", "BEB on Hartree–Fock's levels": 23.8, "BEB on G₀W₀'s levels": 26.0}], "agreement": {"BEB on G₀W₀'s levels against BEB on Hartree–Fock's levels": {"on_each_member's_sign": {"agree": 3, "disagree": 0}, "on_each_pair's_order": {"agree": 3, "disagree": 0}, "mean_difference": 1.8, "mean_absolute_difference_as_percent_of_the_mean_size": 10.4, "mean_absolute_difference_in_changes_between_members_as_percent_of_their_mean_size": 6.9}}}, {"quantity": "the mean static electronic polarisability, in Å³", "methods_and_checks": ["ωB97M-V without its VV10 term, in PySCF, with all electrons in x2c-TZVPPall and diffuse functions. The polarisability is the electronic part alone, from the dipole in small static fields. The check that follows covers only the members that are marked as within it. On 16 measured polarisabilities (of hydrides, halides, three metallocenes and OsO4), ωB97M-V is off by a mean of 0.31 Å³ (3.6%), which passes the limit of 6% that was set beforehand, as do its trends."], "members": [{"member": "ScCl3", "ωB97M-V": 11.2}, {"member": "ScCl2(SMe)", "ωB97M-V": 14.6}, {"member": "Sc(SMe)3", "note": "Sc(SMe)3 has 1 further Sc–H contact at a bonding distance (2.21 Å).", "ωB97M-V": 20.9}]}]}